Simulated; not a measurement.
{"formula": "Ba2NpAmO6", "space_group": "Fm-3m", "property": "effective masses", "method": {"name": "r²SCAN without spin–orbit coupling or phonons, as the bare bands' conductivity masses, averaged over each edge's carriers at 300 K", "program": "The DFT code and BoltzTraP2 26.3.1", "known_error": "We have no test on magnets or on bands as narrow as its electrons', whose masses depend strongly on the functional, and whose real carriers often hop as small polarons."}, "notes": ["The distance to the next band is the least at one k-point, among the states within 0.1 eV of the edge.", "The masses are averaged over magnetic domains.", "The moments are held in their order, which a real crystal may have lost at 300 K. Another order, even of nearly the same energy, can halve or double a heavy mass.", "In reality an actinide's 5f bands are much changed by spin–orbit coupling and by correlation, which are left out, so the figures for any edge that is made of them are only a rough guide.", "The remaining notes are on the crystal's structure and ground state.", "Nearly all the compounds of Am from which the hull is built are copies of like elements' compounds, so a missing competing phase is likelier than usual.", "A partly filled 5f shell has several states in r²SCAN, and a calculation can end in one that is up to 0.1 eV per atom above the lowest, with another gap and another ranking of the magnetic orders. In our tests against measurement, r²SCAN bound trivalent americium too weakly, by about 0.8 eV for each Am atom, and tetravalent by 0.4. So it can make americium divalent where it really isn't.", "The ground state's moments on neptunium and americium are the spins alone, without the orbital moments that spin–orbit coupling brings. The real moments on neptunium and americium, and their order, may be quite different, or they may vanish.", "With spin–orbit coupling a gap in r²SCAN is usually too narrow, so it needn't be nearer the real one than the gap without.", "r²SCAN can choose the wrong magnetic order, or give one to a crystal that really has none."], "caution": "Some of these results are doubtful; see the notes after them.", "structure": {"cell": {"a": 8.832}, "sites": [["Ba", "8c", 0.25, 0.25, 0.25], ["Np", "4a", 0, 0, 0], ["Am", "4b", 0.5, 0.5, 0.5], ["O", "24e", 0.2417, 0, 0]], "relaxed_in": "r²SCAN", "starting_structure": "a guess, made by putting other elements into another crystal's structure, with its cell estimated from like compounds, by learned potentials and a fit to DFT's volumes"}, "values": {"electron_mass_mₑ": 6.1, "electron_density_of_states_mass_mₑ": 5.6, "effective_density_of_conduction_states_at_300_K_per_cm3": 3.3e+20, "distance_to_the_next_conduction_band_of_its_spin_eV": 0.06, "hole_mass_mₑ": 2.9, "hole_density_of_states_mass_mₑ": 3.9, "effective_density_of_valence_states_at_300_K_per_cm3": 1.9e+20, "distance_to_the_next_valence_band_of_its_spin_eV": 0.21}, "ground_state": {"method": "r²SCAN", "program": "dft", "energy_above_hull_meV_per_atom": 40, "magnetic_order": "antiferromagnetic", "kind_of_order_is_decided_in_this_method": false}, "notes_on_the_results": {"notes": ["Spin–orbit coupling, which is left out, takes much of r²SCAN's gap, so the real masses may be far from these, and even several times lighter.", "HSE06 puts a band edge in another valley, so the masses may differ from these.", "The gap of these bands, 0.34 eV, is well under HSE06's, 2.32, so their edges may be other states than the real ones, or have other shapes.", "The magnetic cell is twice as large as the crystal's primitive cell. That folds the bands, so the next band can be the same one, brought from another wavevector.", "The remaining notes are on the crystal's structure and ground state.", "Another structure of this formula, one built by analogy with a form of Ba₂SmUO₆, in space group Fm-3m, which starts out like the crystal and relaxes to a lower minimum, lies 17 meV per atom below the crystal.", "In its magnetic order, a distortion strains the crystal by up to 1.2%, which is averaged out in the structure that is given.", "r²SCAN puts the filled 5f levels of neptunium and americium too high and the empty ones too low, so the real gap may be much wider than r²SCAN's, as it was by 1.5 to 2 eV in our tests of three dioxides."]}, "run_times": {"this_property": ["r²SCAN single point with band energies, 5 runs (20 atoms, 108 k-points, spin-polarised): from 35 s (bands at 24 k-points) to 3.2 min (bands at 320 k-points) on 16 vCPUs (Intel Xeon), summing to 8.4 min.", "BoltzTraP2, band interpolation and Boltzmann transport (20 atoms, 12 bands, 298 irreducible k-points): 5 s on 4 vCPUs (Intel Xeon).", "Together these used 2.3 vCPU-hours."]}}